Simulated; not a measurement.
{"formula": "NaBa4CuO4(CO3)2", "space_group": "I-42m", "property": "phonon spectrum", "method": {"name": "harmonic phonons by finite displacements in r²SCAN", "program": "The DFT code for the forces and phonopy 4.13 for the interpolation, with our own scripts for the force constants and sums", "known_error": "In our tests of r²SCAN on insulators without moments, the highest optical frequency at Γ, without any longitudinal shift, was typically 1.3% from the measured one (91 crystals) and the entropy at 298 K 1.2% (62), with nine in ten within about 6 and 4%, but one soft polar mode was 30% too low."}, "notes": ["The force constants are from frozen waves at 4 distinct wavevectors, on a superlattice that is at least 11 Å across.", "The LO–TO splitting is from Born charges and ε∞ found by perturbation theory with r²SCAN.", "The optical frequencies at Γ are without the shift of the longitudinal modes.", "The sums over the modes are given whether or not the crystal survives to each temperature, and leave out anharmonicity and thermal expansion.", "An instability between the calculated wavevectors could be missed, as could a weak one to a uniform strain.", "The Debye temperature is that of a Debye spectrum with the same mean frequency, and can lie far from the usual one, which rests on the sound waves.", "The dispersion's lines are in the reciprocal axes of the conventional cell, and run from Γ up to the wave that doubles the primitive cell. A point with * is interpolated, which is least sure for the lowest branches, and can make a real mode imaginary. At ζ = 0 the longitudinal modes have their shift for that direction.", "Wavevectors q are in the reciprocal axes of the conventional cell.", "The remaining notes are on the crystal's structure and ground state.", "In our tests on oxides and fluorides of Cu or Ag that is beyond divalent, the gap in r²SCAN was typically 45 to 65% narrower than HSE06's, which may itself be too wide."], "structure": {"cell": {"a": 5.826, "c": 15.427}, "sites": [["Na", "2a", 0, 0, 0], ["Ba", "8h", 0, 0.5, 0.1173], ["Cu", "2b", 0, 0, 0.5], ["C", "4e", 0, 0, 0.2322], ["O", "4e", 0, 0, 0.148], ["O", "8i", 0.1367, 0.1367, 0.2722], ["O", "8i", 0.2229, 0.2229, 0.5024]], "relaxed_in": "r²SCAN", "starting_structure": "a calculated one from the Materials Project"}, "values": {"has_imaginary_modes": false, "highest_frequency_cm-1": 1483, "optical_frequencies_at_gamma_cm-1": [41, 41, 75, 75, 91, 102, 108, 108, 113, 113, 134, 154, 154, 157, 157, 158, 159, 169, 170, 170, 185, 185, 192, 200, 213, 213, 229, 242, 255, 266, 266, 374, 402, 402, 457, 512, 606, 606, 618, 674, 677, 695, 695, 861, 861, 1080, 1080, 1410, 1418, 1448, 1448], "highest_longitudinal_frequency_at_gamma_cm-1": 1482, "frequencies_at_zone_boundary_cm-1": {"q = (0, 0, 1)": [30, 30, 49, 49, 67, 67, 68, 85, 108, 108, 114, 114, 124, 126, 146, 147, 147, 156, 158, 158, 176, 176, 185, 185, 200, 202, 212, 212, 220, 231, 232, 257, 266, 266, 402, 402, 426, 461, 512, 606, 606, 618, 675, 678, 695, 695, 861, 861, 1080, 1081, 1409, 1448, 1448, 1483], "q = (1/2, 1/2, 0)": [51, 57, 65, 70, 70, 80, 80, 88, 100, 104, 112, 124, 131, 139, 145, 155, 159, 159, 166, 166, 168, 181, 183, 188, 189, 213, 216, 225, 237, 260, 261, 261, 269, 278, 329, 407, 414, 416, 550, 603, 607, 608, 676, 676, 698, 699, 862, 862, 1080, 1080, 1398, 1402, 1466, 1469], "q = (1/2, 0, 1/2)": [57, 59, 68, 72, 80, 88, 91, 92, 95, 96, 110, 113, 124, 126, 146, 147, 157, 159, 160, 168, 171, 173, 191, 196, 203, 205, 210, 218, 224, 229, 252, 252, 259, 281, 356, 392, 424, 446, 530, 585, 614, 640, 676, 676, 697, 697, 864, 864, 1080, 1080, 1406, 1409, 1464, 1465]}, "dispersion_cm-1": {"(ζ, 0, 0)": {"ζ = 0": [0, 0, 0, 41, 47, 75, 75, 91, 102, 108, 109, 113, 114, 134, 154, 155, 157, 158, 159, 169, 169, 170, 185, 185, 192, 200, 213, 213, 213, 229, 242, 255, 266, 291, 374, 402, 415, 457, 512, 607, 618, 633, 674, 677, 695, 695, 861, 865, 1080, 1080, 1410, 1418, 1448, 1477], "ζ = 1/2*": [53, 59, 66, 76, 80, 90, 90, 91, 94, 98, 109, 112, 119, 132, 142, 149, 157, 159, 160, 170, 170, 172, 192, 195, 201, 206, 209, 218, 223, 230, 252, 252, 259, 279, 356, 392, 424, 446, 530, 585, 614, 640, 676, 676, 697, 697, 863, 864, 1080, 1081, 1403, 1412, 1464, 1466], "ζ = 1": [30, 30, 49, 49, 67, 67, 68, 85, 108, 108, 114, 114, 124, 126, 146, 147, 147, 156, 158, 158, 176, 176, 185, 185, 200, 202, 212, 212, 220, 231, 232, 257, 266, 266, 402, 402, 426, 461, 512, 606, 606, 618, 675, 678, 695, 695, 861, 861, 1080, 1081, 1409, 1448, 1448, 1483]}, "(ζ, ζ, 0)": {"ζ = 0": [0, 0, 0, 41, 47, 75, 75, 91, 102, 108, 109, 113, 114, 134, 154, 155, 157, 158, 159, 169, 169, 170, 185, 185, 192, 200, 213, 213, 213, 229, 242, 255, 266, 291, 374, 402, 415, 457, 512, 607, 618, 633, 674, 677, 695, 695, 861, 865, 1080, 1080, 1410, 1418, 1448, 1477], "ζ = 1/4*": [38, 45, 56, 69, 73, 85, 91, 91, 100, 101, 107, 109, 121, 138, 141, 148, 155, 159, 164, 169, 170, 176, 181, 189, 191, 209, 218, 222, 227, 240, 259, 259, 261, 265, 355, 400, 416, 443, 529, 607, 611, 625, 675, 677, 697, 697, 862, 864, 1080, 1081, 1404, 1407, 1457, 1474], "ζ = 1/2": [51, 57, 65, 70, 70, 80, 80, 88, 100, 104, 112, 124, 131, 139, 145, 155, 159, 159, 166, 166, 168, 181, 183, 188, 189, 213, 216, 225, 237, 260, 261, 261, 269, 278, 329, 407, 414, 416, 550, 603, 607, 608, 676, 676, 698, 699, 862, 862, 1080, 1080, 1398, 1402, 1466, 1469]}, "(0, 0, ζ)": {"ζ = 0": [0, 0, 0, 41, 41, 75, 75, 91, 102, 108, 108, 113, 113, 154, 154, 157, 157, 158, 159, 169, 170, 170, 185, 185, 188, 196, 200, 213, 213, 229, 242, 266, 266, 273, 402, 402, 427, 457, 512, 607, 607, 618, 674, 678, 695, 695, 861, 861, 1080, 1080, 1410, 1448, 1448, 1482], "ζ = 1/2*": [20, 20, 44, 44, 55, 71, 71, 76, 108, 108, 114, 114, 116, 139, 149, 149, 158, 158, 158, 159, 173, 173, 185, 185, 199, 200, 208, 212, 212, 228, 237, 266, 266, 267, 402, 402, 426, 459, 512, 606, 606, 618, 674, 678, 695, 695, 861, 861, 1080, 1081, 1409, 1448, 1448, 1482], "ζ = 1": [30, 30, 49, 49, 67, 67, 68, 85, 108, 108, 114, 114, 124, 126, 146, 147, 147, 156, 158, 158, 176, 176, 185, 185, 200, 202, 212, 212, 220, 231, 232, 257, 266, 266, 402, 402, 426, 461, 512, 606, 606, 618, 675, 678, 695, 695, 861, 861, 1080, 1081, 1409, 1448, 1448, 1483]}}, "density_of_states": {"bin_width_cm-1": 100, "percent_of_modes": [16, 30, 17, 3, 4, 3, 12, 0, 4, 0, 4, 0, 0, 0, 7]}, "mean_frequency_cm-1": 400, "mean_frequency_by_element_cm-1": {"Na": 249, "Ba": 103, "Cu": 285, "C": 994, "O": 427}, "debye_temperature_of_the_mean_frequency_K": 767, "widest_gap_cm-1": 317, "branch_groups": [{"branches": 34, "range_cm-1": [0, 291], "kinetic_energy_percent": {"O": 47, "Ba": 35}}, {"branches": 4, "range_cm-1": [329, 461], "kinetic_energy_percent": {"O": 88, "Cu": 11}}, {"branches": 1, "range_cm-1": [512, 550], "kinetic_energy_percent": {"O": 98}}, {"branches": 3, "range_cm-1": [585, 640], "kinetic_energy_percent": {"O": 81, "Cu": 18}}, {"branches": 2, "range_cm-1": [674, 678], "kinetic_energy_percent": {"O": 91}}, {"branches": 2, "range_cm-1": [695, 699], "kinetic_energy_percent": {"O": 92}}, {"branches": 2, "range_cm-1": [861, 865], "kinetic_energy_percent": {"C": 80, "O": 20}}, {"branches": 2, "range_cm-1": [1079, 1081], "kinetic_energy_percent": {"O": 100}}, {"branches": 4, "range_cm-1": [1398, 1483], "kinetic_energy_percent": {"C": 73, "O": 27}}], "zero_point_energy_meV_per_atom": 74.4, "vibrational_free_energy_meV_per_atom": {"50 K": 74, "100 K": 71, "200 K": 58, "298 K": 36, "600 K": -64, "1000 K": -250}, "vibrational_entropy_J_per_K_mol_atoms": {"50 K": 2.6, "100 K": 8.1, "200 K": 17.4, "298 K": 24.2, "600 K": 38.6, "1000 K": 50.3}, "isochoric_heat_capacity_J_per_K_mol_atoms": {"50 K": 5.1, "100 K": 10.7, "200 K": 15.9, "298 K": 18.5, "600 K": 22.2, "1000 K": 23.8}, "isochoric_specific_heat_at_298_K_J_per_g_K": 0.406, "mean_on_site_force_constant_N_per_m": {"Na": 88, "Ba": 101, "Cu": 420, "C": 870, "O": 281}, "rms_displacement_along_one_axis_at_298_K_Å": {"Na": 0.091, "Ba": 0.089, "Cu": 0.071, "C": 0.097, "O": 0.135}, "rms_displacement_along_one_axis_at_0_K_Å": {"Na": 0.057, "Ba": 0.037, "Cu": 0.037, "C": 0.055, "O": 0.069}, "rms_displacement_by_axis_at_298_K_Å": {"Na": {"c": 0.097, "perpendicular to c": 0.088}, "Ba": {"c": 0.09, "perpendicular to c": 0.089}, "Cu": {"c": 0.081, "perpendicular to c": 0.066}, "C": {"c": 0.087, "perpendicular to c": 0.102}, "O": {"c": 0.145, "perpendicular to c": 0.131}}}, "ground_state": {"method": "r²SCAN", "program": "dft", "energy_above_hull_meV_per_atom": 0, "magnetic_order": "none"}, "notes_on_the_results": {"notes": ["The zone's boundary is listed only where a wave doubles the cell. The softest mode there has 54% of its kinetic energy on Ba and 35% on O, and moves the atoms mostly perpendicular to c. O moves furthest."]}, "run_times": {"this_property": ["r²SCAN single point (18 atoms, 128 k-points): 22 s on 4 vCPUs (AMD EPYC).", "r²SCAN single point, 72 runs: from 13 s (18 atoms, 128 k-points) to 56 s (36 atoms, 64 k-points) on 16 vCPUs (AMD EPYC), summing to 34 min.", "r²SCAN DFPT permittivity and Born charges with their ground state (18 atoms, 75 k-points, further k-points of its own for the field's response): 16 s on 16 vCPUs (AMD EPYC).", "phonopy, phonon spectrum and thermal properties from given force constants (18 atoms): 5 s on 4 vCPUs (AMD EPYC).", "phonopy, phonon density of states from given force constants (18 atoms): 3 s on 4 vCPUs (AMD EPYC).", "phonopy, phonon dispersion from given force constants (18 atoms): 2 s on 4 vCPUs (AMD EPYC).", "Together these used 9.0 vCPU-hours."]}}